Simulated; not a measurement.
{"series": "Ions by the loss of CO from Fe(CO)X2, in the gas", "what_changes": "the ligand X", "about": "These values are gathered from the members' own records, and the series may have further members that aren't given here. A pair of members is compared in the methods that have both. The methods disagree on it if two put it in opposite orders, each by more than any stated margin, and it's otherwise too close to tell if one is within that margin. Signs are counted likewise. A percentage is null where the mean size is within the margin. Agreement between methods doesn't show that they're right.", "quantities": [{"quantity": "the threshold at 0 K of dissociative ionisation, in eV", "methods_and_checks": ["A threshold is the least energy that an electron has to bring for the parts at rest, with no barrier or resonance calculated, and a negative one means that the step gives out energy. Single points in PySCF, in a triple-zeta basis with diffuse functions (quadruple zeta for CCSD(T)), on ωB97X-D3(BJ) structures, with a shared spin–orbit shift and, unless the value is vertical, zero-point energy. A member may never have been made. Each ion has the lowest form that any start reached. Other isomers weren't searched for, and may lie lower. The check that follows covers only the members that are marked as within it. On 16 measured thresholds of dissociative ionisation (of halomethanes, three hydrides and three carbonyls), ωB97M-V is off by a mean of 0.25 eV (2.1%), which passes the limit of 3% that was set beforehand, as do its trends."], "members": [{"member": "e⁻ + FeH2(CO) → FeH2⁺ (rearranged) + CO + 2 e⁻ (X = H)", "note": "FeH2⁺ has 1 new H–H contact at a bonding distance (0.79 Å). So this value isn't comparable with an intact ion's. The methods disagree on the spin of FeH2(CO): the triplet is lower in r²SCAN-D4 and B2GP-PLYP-D3(BJ), by up to 0.25 eV. The relaxed FeH2(CO) is taken as the quintet in every method. ωB97M-V is 0.38 eV from CCSD(T) for this value, so the main value is unsure.", "ωB97M-V": 7.97, "PBE0-D3(BJ)": 8.27, "r²SCAN-D4": 8.72, "B2GP-PLYP-D3(BJ)": 7.85, "CCSD(T)": 8.35}, {"member": "e⁻ + FeF2(CO) → FeF2⁺ + CO + 2 e⁻ (X = F)", "ωB97M-V": 11.38, "PBE0-D3(BJ)": 11.23, "r²SCAN-D4": 11.0, "B2GP-PLYP-D3(BJ)": 11.39, "CCSD(T)": 11.16}, {"member": "e⁻ + FeCl2(CO) → FeCl2⁺ + CO + 2 e⁻ (X = Cl)", "ωB97M-V": 10.85, "PBE0-D3(BJ)": 10.63, "r²SCAN-D4": 10.36, "B2GP-PLYP-D3(BJ)": 10.79, "CCSD(T)": 10.62}, {"member": "e⁻ + FeBr2(CO) → FeBr2⁺ + CO + 2 e⁻ (X = Br)", "ωB97M-V": 10.52, "PBE0-D3(BJ)": 10.27, "r²SCAN-D4": 10.0, "B2GP-PLYP-D3(BJ)": 10.37, "CCSD(T)": 10.28}, {"member": "e⁻ + FeI2(CO) → FeI2⁺ + CO + 2 e⁻ (X = I)", "note": "The quartet of FeI2⁺ lies too close to its sextet to be sure of its spin.", "ωB97M-V": 10.07, "PBE0-D3(BJ)": 9.78, "r²SCAN-D4": 9.51, "B2GP-PLYP-D3(BJ)": 9.72, "CCSD(T)": 9.72}], "agreement": {"margin": 0.05, "all methods": {"on_each_member's_sign": {"agree": 5, "disagree": 0}, "on_each_pair's_order": {"agree": 10, "disagree": 0}}, "PBE0-D3(BJ) against ωB97M-V": {"on_each_member's_sign": {"agree": 5, "disagree": 0}, "on_each_pair's_order": {"agree": 10, "disagree": 0}, "mean_difference": -0.122, "mean_absolute_difference_as_percent_of_the_mean_size": 2.4, "mean_absolute_difference_in_changes_between_members_as_percent_of_their_mean_size": 16.8}, "r²SCAN-D4 against ωB97M-V": {"on_each_member's_sign": {"agree": 5, "disagree": 0}, "on_each_pair's_order": {"agree": 10, "disagree": 0}, "mean_difference": -0.24, "mean_absolute_difference_as_percent_of_the_mean_size": 5.3, "mean_absolute_difference_in_changes_between_members_as_percent_of_their_mean_size": 36.3}, "B2GP-PLYP-D3(BJ) against ωB97M-V": {"on_each_member's_sign": {"agree": 5, "disagree": 0}, "on_each_pair's_order": {"agree": 10, "disagree": 0}, "mean_difference": -0.134, "mean_absolute_difference_as_percent_of_the_mean_size": 1.4, "mean_absolute_difference_in_changes_between_members_as_percent_of_their_mean_size": 10.7}, "CCSD(T) against ωB97M-V": {"on_each_member's_sign": {"agree": 5, "disagree": 0}, "on_each_pair's_order": {"agree": 10, "disagree": 0}, "mean_difference": -0.132, "mean_absolute_difference_as_percent_of_the_mean_size": 2.8, "mean_absolute_difference_in_changes_between_members_as_percent_of_their_mean_size": 19.5}}}, {"quantity": "the threshold at 0 K of dissociative attachment, with the electron on what remains, in eV", "methods_and_checks": ["A threshold is the least energy that an electron has to bring for the parts at rest, with no barrier or resonance calculated, and a negative one means that the step gives out energy. Single points in PySCF, in a triple-zeta basis with diffuse functions (quadruple zeta for CCSD(T)), on ωB97X-D3(BJ) structures, with a shared spin–orbit shift and, unless the value is vertical, zero-point energy. A member may never have been made. Each ion has the lowest form that any start reached. Other isomers weren't searched for, and may lie lower. Thresholds of attachment aren't checked against measurements."], "members": [{"member": "e⁻ + FeH2(CO) → FeH2⁻ + CO (X = H)", "note": "The methods disagree on the spin of FeH2(CO): the triplet is lower in r²SCAN-D4 and B2GP-PLYP-D3(BJ), by up to 0.25 eV. The relaxed FeH2(CO) is taken as the quintet in every method. In the reference determinant of B2GP-PLYP-D3(BJ), FeH2⁻ is a mixture of spins (⟨S²⟩ is 4.29, against 3.75 for a pure quartet), which makes B2GP-PLYP-D3(BJ) less sure.", "ωB97M-V": -0.72, "PBE0-D3(BJ)": -0.44, "r²SCAN-D4": -0.34, "B2GP-PLYP-D3(BJ)": -0.32, "CCSD(T)": -0.48}, {"member": "e⁻ + FeF2(CO) → FeF2⁻ + CO (X = F)", "note": "In the reference determinant of CCSD(T), FeF2⁻ is a mixture of spins (⟨S²⟩ is 4.22, against 3.75 for a pure quartet), which makes CCSD(T) and B2GP-PLYP-D3(BJ) less sure.", "ωB97M-V": -1.08, "PBE0-D3(BJ)": -0.88, "r²SCAN-D4": -0.91, "B2GP-PLYP-D3(BJ)": -0.8, "CCSD(T)": -0.93}, {"member": "e⁻ + FeCl2(CO) → FeCl2⁻ + CO (X = Cl)", "note": "In the reference determinant of B2GP-PLYP-D3(BJ), FeCl2⁻ is a mixture of spins (⟨S²⟩ is 4.17, against 3.75 for a pure quartet), which makes B2GP-PLYP-D3(BJ) less sure.", "ωB97M-V": -1.65, "PBE0-D3(BJ)": -1.34, "r²SCAN-D4": -1.32, "B2GP-PLYP-D3(BJ)": -1.42, "CCSD(T)": -1.44}, {"member": "e⁻ + FeBr2(CO) → FeBr2⁻ + CO (X = Br)", "note": "In the reference determinant of B2GP-PLYP-D3(BJ), FeBr2⁻ is a mixture of spins (⟨S²⟩ is 4.11, against 3.75 for a pure quartet), which makes B2GP-PLYP-D3(BJ) less sure.", "ωB97M-V": -1.78, "PBE0-D3(BJ)": -1.43, "r²SCAN-D4": -1.38, "B2GP-PLYP-D3(BJ)": -1.59, "CCSD(T)": -1.55}, {"member": "e⁻ + FeI2(CO) → FeI2⁻ + CO (X = I)", "ωB97M-V": -1.99, "PBE0-D3(BJ)": -1.58, "r²SCAN-D4": -1.47, "B2GP-PLYP-D3(BJ)": -1.9, "CCSD(T)": -1.7}], "agreement": {"margin": 0.05, "all methods": {"on_each_member's_sign": {"agree": 5, "disagree": 0}, "on_each_pair's_order": {"agree": 10, "disagree": 0}}, "PBE0-D3(BJ) against ωB97M-V": {"on_each_member's_sign": {"agree": 5, "disagree": 0}, "on_each_pair's_order": {"agree": 10, "disagree": 0}, "mean_difference": 0.31, "mean_absolute_difference_as_percent_of_the_mean_size": 21.5, "mean_absolute_difference_in_changes_between_members_as_percent_of_their_mean_size": 15.1}, "r²SCAN-D4 against ωB97M-V": {"on_each_member's_sign": {"agree": 5, "disagree": 0}, "on_each_pair's_order": {"agree": 10, "disagree": 0}, "mean_difference": 0.36, "mean_absolute_difference_as_percent_of_the_mean_size": 24.9, "mean_absolute_difference_in_changes_between_members_as_percent_of_their_mean_size": 23.8}, "B2GP-PLYP-D3(BJ) against ωB97M-V": {"on_each_member's_sign": {"agree": 5, "disagree": 0}, "on_each_pair's_order": {"agree": 10, "disagree": 0}, "mean_difference": 0.238, "mean_absolute_difference_as_percent_of_the_mean_size": 16.5, "mean_absolute_difference_in_changes_between_members_as_percent_of_their_mean_size": 21.9}, "CCSD(T) against ωB97M-V": {"on_each_member's_sign": {"agree": 5, "disagree": 0}, "on_each_pair's_order": {"agree": 10, "disagree": 0}, "mean_difference": 0.224, "mean_absolute_difference_as_percent_of_the_mean_size": 15.5, "mean_absolute_difference_in_changes_between_members_as_percent_of_their_mean_size": 9.6}}}]}